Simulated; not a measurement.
{"formula": "NbVPd2", "space_group": "P4/mmm", "property": "magnetocrystalline anisotropy and orbital moments", "method": {"name": "r²SCAN with spin–orbit coupling, in the projected form, by second variation, summed by tetrahedra", "program": "dft", "known_error": "On 20 ferromagnetic metals in our tests, given their measured structures and orders, it had the measured easy direction for 16 and the anisotropy constant within a factor of two for 10, but another order can reverse its sign. r²SCAN has no unique form for spins that can tilt. On 60 random magnets with small cells, in the DFT code but with smearing, older PAW data and coarser k-meshes, the spin–orbit part in its multicollinear form, which we trust less, differed from the projected form's by a median of 21%, and had the other sign for 6. In the projected form, second variation came within 10% of self-consistent runs for 56 of the 58 of those that had both."}, "notes": ["The anisotropy is for 0 K, and includes the dipolar energy. We haven't tested the orbital moments against measurements.", "The remaining notes are on the crystal's structure and ground state.", "r²SCAN can give a metal moments that are too large, or that the real one lacks, and can choose the wrong order."], "structure": {"cell": {"a": 3.884, "c": 4.022}, "sites": [["Nb", "1a", 0, 0, 0], ["V", "1c", 0.5, 0.5, 0], ["Pd", "2e", 0, 0.5, 0.5]], "relaxed_in": "r²SCAN", "starting_structure": "a calculated one from the Alexandria database"}, "values": {"anisotropy_constant_MJ_per_m3": 0.24, "anisotropy_energy_meV_per_magnetic_atom": 0.092, "easy_axis": "c", "direction_is_clear_of_the_k_point_error": true, "orbital_moments_μB": {"spins along c": {"V": -0.029}, "spins along a": {"V": -0.017}}}, "ground_state": {"method": "r²SCAN", "program": "dft", "energy_above_hull_meV_per_atom": 96, "magnetic_order": "antiferromagnetic"}, "notes_on_the_results": {"notes": ["In the calculated order, spins are opposed in all of the V–V pairs at 3.88 Å and in all at 4.02 Å. The real crystal's pattern can be another.", "Spin–orbit coupling is added to the collinear state by second variation. In r²SCAN the spin moments within atomic spheres are V ±1.39 μB.", "The easy axis is c. Spins at right angles to it, along a, cost 0.092 meV per magnetic atom more, so K = 0.242 MJ/m³, to within about 0.032 from the k-points and how they are summed.", "In meV per magnetic atom, the energy along a less that along c is made of +0.066 from spin–orbit coupling in second variation with smearing, +0.024 from removing the smearing and +0.001 from the dipolar fields between the atoms (without a sample's shape). Half the change in each element's spin–orbit energy is Nb +0.063, V −0.023, Pd +0.024. That splits what two elements cause together equally between them, and would add up to the first part if second order were exact.", "Orbital moments are means over a site's atoms, projected on orthogonalised (Löwdin) atomic orbitals, in second variation, and positive where parallel to the atom's spin.", "The dipolar part is summed over the spin density of the run without spin–orbit coupling. It leaves out each atom's field on itself, taking an atom to be all the points that lie nearest to it.", "In its projected form, r²SCAN sees the spin density only along the direction that is being tested, so a tilt of the spins away from that direction has no exchange field.", "The finest k-mesh has 2,744 points. The directions' energies are summed on it by tetrahedra, which have no smearing but converge more slowly with the k-mesh. The density, the spin and orbital moments and the elements' shares have a Gaussian smearing of 0.1 eV. The PAW data and the cutoff, of 429 eV, are the defaults of the DFT code."]}, "run_times": {"this_property": ["r²SCAN single point (8 atoms, 7×7×7 k-mesh, spin-polarised): 35 s on 4 vCPUs (Intel Xeon).", "NumPy and SciPy, dipolar sum over the spin density: 6 s on 4 vCPUs (Intel Xeon).", "r²SCAN single point with force-theorem magnetic anisotropy, continued from the converged state (8 atoms, 7×7×7 k-mesh, 14×14×14 k-mesh for the non-self-consistent bands, spin-polarised): 5.2 min on 4 vCPUs (Intel Xeon).", "Together these used 24 vCPU-minutes."]}}